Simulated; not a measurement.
{"formula": "Nb3VS6", "space_group": "P6_322", "property": "orbital make-up of the electronic states", "method": {"name": "r²SCAN, with Löwdin's projections of the states", "program": "our DFT code", "known_error": "In our tests on 61 crystals, our DFT code and VASP agreed within 0.05 eV on a centre and 1 point on a share nine times in ten, but another choice of orbitals often changes a share by 10 to 60% of itself, and typically moves a centre by 0.1 eV, or by 0.3 for an early metal's d and 0.7 for a metal's p."}, "notes": ["Our DFT code projects the states on free atoms' orbitals, made orthogonal by Löwdin's method, and our own script averages over energy, so counts and shares are approximate.", "A shell's centre is the mean energy of the middle 80% of its filled states, over all its element's atoms, and its marks are the means around their 10% and 90% points. Its count includes its share of the bonds, so a formally empty shell has one too.", "Energies are from the Fermi level, and states are counted down to −17 eV. A shell may have gaps between its marks, so its centre is a mean and needn't be a level. Weight in a distant band can pull a mark far out, and the centre too.", "Densities of states are of both spins, and are converged to about 5%, except beside narrow peaks and in dips. Those at the Fermi level are averaged over about 0.1 eV, so beside a steep edge they take in its tail.", "The rest of the states lies in shells that aren't named, such as most elements' outer s, or in no orbital, as between the atoms. Most metals' empty p shells aren't projected on, so their neighbours' counts and shares take in part of that weight.", "The remaining notes are on the crystal's structure and ground state.", "r²SCAN can give a metal moments that are too large, or that the real one lacks, and can choose the wrong order."], "caution": "The crystal's structure or ground state is in some doubt; see the notes after the results.", "values": {"filled_shells": {"Nb 4d": {"electrons_per_atom": 4.2, "centre_eV": null, "lower_mark_eV": null, "upper_mark_eV": -1.1}, "V 3d": {"electrons_per_atom": 3.8, "centre_eV": -2.67, "lower_mark_eV": -6.4, "upper_mark_eV": -1.1}, "S 3p": {"electrons_per_atom": 4.5, "centre_eV": -4.59, "lower_mark_eV": -6.5, "upper_mark_eV": -2.7}}, "states_at_the_fermi_level_per_eV_per_atom": null, "mean_states_per_eV_per_atom_in_ranges_from_the_fermi_level": {"−1.5 to 0 eV": 0.37, "−0.3 to 0 eV": 0.011, "0 to 0.3 eV": 0.31, "0 to 1.5 eV": 0.47}, "shares_at_the_fermi_level_percent": {"V 3d": 46, "Nb 4d": 25, "S 3p": 21, "the rest": 7}, "states_at_the_fermi_level_per_eV_per_atom_of_its_element": null}, "structure": {"cell": {"a": 5.8, "c": 12.218}, "sites": [["Nb", "2a", 0, 0, 0], ["Nb", "4f", "1/3", "2/3", 0.5024], ["V", "2c", "1/3", "2/3", 0.25], ["S", "12i", 0.0032, 0.3346, 0.372]], "relaxed_in": "r²SCAN", "starting_structure": "a calculated one from the Materials Project"}, "ground_state": {"method": "r²SCAN", "program": "our DFT code", "energy_above_hull_meV_per_atom": 0, "magnetic_order": "antiferromagnetic", "kind_of_order_is_decided_in_this_method": false}, "notes_on_the_results": {"notes": ["Part of Nb 4d lies far down, among the s bands, which pull its lower mark down to −9.7 eV, and can pull its centre too, which comes out at −3.68 eV, so neither is given as a value.", "No value is given for the states at the Fermi level, since the states vary too steeply with energy there for an average to describe them.", "Within 1.5 eV of the Fermi level the density of states, per eV and atom and averaged over about 0.1 eV, is highest (1.25) at the lower end of that range. Within 1.5 eV of the Fermi level it is lowest (0.014) at −0.15 eV.", "The remaining notes are on the crystal's structure and ground state.", "The magnetic order is undecided, since the lowest states are too close to rank with confidence.", "The ground state's bands, in r²SCAN, touch or overlap only slightly, and that functional can close a real gap."]}, "run_times": {"this_property": ["Our DFT code, r²SCAN single point with density of states (20 atoms, 147 k-points, 1,014-point k-mesh for the density of states, spin-polarised): 2.2 min on 16 vCPUs (AMD EPYC)."]}}